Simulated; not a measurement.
{"formula": "AgAuTe4", "space_group": "P2/c", "property": "the elastic constants, and the bulk, shear and Young's moduli, in a hybrid", "method": {"name": "small strains in a hybrid, starting from the crystal as relaxed in B3LYP", "program": "dft", "run_in": "B3LYP", "as_run": ["The DFT code strained the relaxed crystal in B3LYP. Its stresses aren't corrected for its coarse k-mesh, since r²SCAN's gap is so narrow that a strain may close it."], "by_quantity": ["bulk modulus: B3LYP, Hill's mean"], "in_general": "The crystal is strained slightly along each independent direction, in the hybrid that relaxed it and its own magnetic order. Each cell's atoms are relaxed on a coarse k-mesh, and r²SCAN's change of stress on a fine one corrects for that, except in a magnetic or correlated insulator, or where a strain nearly closes r²SCAN's gap. The moduli are Hill's means at 0 K. The DFT code relaxes the crystal and each strained cell's atoms, and gives the stresses. Our own scripts combine them and fit the constants."}, "caution": "Some of these results are doubtful; see the notes after them.", "values": {"bulk_modulus_in_GPa": 20, "shear_modulus_in_GPa": 12, "Young's_modulus_in_GPa": 31}, "structure": {"cell": {"a": 9.222, "b": 5.047, "c": 10.322, "beta": 123.68}, "sites": [["Ag", "2e", 0, 0.04, 0.25], ["Au", "2b", 0.5, 0.5, 0], ["Te", "4g", 0.2103, 0.4419, 0.2069], ["Te", "4g", 0.3048, 0.1401, 0.0383]], "relaxed_in": "B3LYP", "starting_structure": "a measured one from the Crystallography Open Database"}, "notes_on_the_results": {"notes": ["The DFT code strained the relaxed crystal in B3LYP. Its stresses aren't corrected for its coarse k-mesh, since r²SCAN's gap is so narrow that a strain may close it.", "Elastic constants in GPa (atoms relaxed under strains of about 1%, x along a and y in the plane of a and b): C₁₁ = 45.9, C₁₂ = 13.2, C₁₃ = 16.2, C₂₂ = 17.7, C₂₃ = 14.4, C₃₃ = 56.4, C₄₄ = 11.2, C₅₅ = 19.4, C₆₆ = 13.0, C₁₅ = −2.4, C₂₅ = −1.8, C₃₅ = 2.2, C₄₆ = −1.1.", "A polycrystal, by Hill's mean: bulk modulus 20.0 GPa, shear modulus 12.4 GPa, Young's modulus 30.9 GPa, Poisson's ratio 0.24. The crystal is so anisotropic that the mean is only a rough guide, since Reuss's and Voigt's bounds put the bulk modulus between 16.9 and 23.1 GPa."]}, "run_times": {"this_calculation": ["B3LYP relaxation in a fixed cell for the elastic constants, 5 runs (12 atoms, 30 k-points): from 53 s (6 steps) to 89 s (4 steps) on 16 vCPUs, summing to 6.0 min.", "B3LYP relaxation in a fixed cell for the elastic constants, 4 runs (12 atoms, 30 k-points): from 42 s (5 steps) to 94 s (6 steps) on 32 vCPUs (Intel Xeon), summing to 4.3 min.", "Together these used 3.9 vCPU-hours."]}}